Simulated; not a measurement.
{"formula": "Mg8Cu2Al4Si7", "space_group": "Pm", "property": "orbital make-up of the electronic states", "method": {"name": "r²SCAN, with Löwdin's projections of the states", "program": "our DFT code", "known_error": "In our tests on 61 crystals, our DFT code and VASP agreed within 0.05 eV on a centre and 1 point on a share nine times in ten, but another choice of orbitals often changes a share by 10 to 60% of itself, and typically moves a centre by 0.1 eV, or by 0.3 for an early metal's d and 0.7 for a metal's p."}, "notes": ["Our DFT code projects the states on free atoms' orbitals, made orthogonal by Löwdin's method, and our own script averages over energy, so counts and shares are approximate.", "A shell's centre is the mean energy of the middle 80% of its filled states, over all its element's atoms, and its marks are the means around their 10% and 90% points. Its count includes its share of the bonds, so a formally empty shell has one too.", "Energies are from the Fermi level, and states are counted down to −12 eV, or −17 for Al 3p and Si 3p. A shell may have gaps between its marks, so its centre is a mean and needn't be a level. Weight in a distant band can pull a mark far out, and the centre too.", "Densities of states are of both spins, and are converged to about 5%, except beside narrow peaks and in dips. Those at the Fermi level are averaged over about 0.1 eV, so beside a steep edge they take in its tail.", "The rest of the states lies in shells that aren't named, such as most elements' outer s, or in no orbital, as between the atoms. Most metals' empty p shells aren't projected on, so their neighbours' counts and shares take in part of that weight."], "values": {"filled_shells": {"Cu 3d": {"electrons_per_atom": 9.7, "centre_eV": -4.44, "lower_mark_eV": -5.4, "upper_mark_eV": -3.1}, "Al 3p": {"electrons_per_atom": 2.1, "centre_eV": -4.93, "lower_mark_eV": -9.5, "upper_mark_eV": -1.4}, "Si 3p": {"electrons_per_atom": 3.8, "centre_eV": -3.1, "lower_mark_eV": -6.0, "upper_mark_eV": -0.8}}, "states_at_the_fermi_level_per_eV_per_atom": 0.22, "mean_states_per_eV_per_atom_in_ranges_from_the_fermi_level": {"−1.5 to 0 eV": 0.29, "−0.3 to 0 eV": 0.2, "0 to 0.3 eV": 0.22, "0 to 1.5 eV": 0.3}, "shares_at_the_fermi_level_percent": {"Si 3p": 49, "Al 3p": 13, "Cu 3d": 3, "the rest": 35}, "states_at_the_fermi_level_per_eV_per_atom_of_its_element": {"Cu 3d": 0.072, "Al 3p": 0.15, "Si 3p": 0.33}}, "structure": {"cell": {"a": 10.311, "b": 4.012, "c": 10.34, "beta": 119.82}, "sites": [["Mg", "1a", 0, 0, 0], ["Mg", "1a", 0.0552, 0, 0.6821], ["Mg", "1a", 0.1911, 0, 0.3949], ["Mg", "1a", 0.402, 0, 0.2026], ["Mg", "1a", 0.7169, 0, 0.5762], ["Mg", "1a", 0.8208, 0, 0.3464], ["Mg", "1b", 0.1978, 0.5, 0.9466], ["Mg", "1b", 0.9483, 0.5, 0.2025], ["Cu", "1a", 0.531, 0, 0.8494], ["Cu", "1b", 0.8661, 0.5, 0.5364], ["Al", "1b", 0.3553, 0.5, 0.6926], ["Al", "1b", 0.4441, 0.5, 0.4417], ["Al", "1b", 0.5323, 0.5, 0.0461], ["Al", "1b", 0.7111, 0.5, 0.8746], ["Si", "1a", 0.3422, 0, 0.91], ["Si", "1a", 0.4788, 0, 0.6052], ["Si", "1a", 0.766, 0, 0.0626], ["Si", "1b", 0.0738, 0.5, 0.499], ["Si", "1b", 0.2035, 0.5, 0.2019], ["Si", "1b", 0.6191, 0.5, 0.3334], ["Si", "1b", 0.8992, 0.5, 0.7802]], "relaxed_in": "r²SCAN", "starting_structure": "a calculated one from the Alexandria database"}, "ground_state": {"method": "r²SCAN", "program": "our DFT code", "energy_above_hull_meV_per_atom": 135, "magnetic_order": "none"}, "notes_on_the_results": {"notes": ["Within 1.5 eV of the Fermi level the density of states, per eV and atom and averaged over about 0.1 eV, is highest (0.41) at the lower end of that range. Within 1.5 eV of the Fermi level it is lowest (0.19) at −0.20 eV."]}, "run_times": {"this_property": ["Our DFT code, r²SCAN single point with density of states (21 atoms, 144 k-points, 1,024-point k-mesh for the density of states): 1.8 min on 16 vCPUs (AMD EPYC)."]}}